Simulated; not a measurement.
{"formula": "PdPtGe4", "space_group": "Pnc2", "property": "plasma frequency and Fermi velocity", "method": {"name": "r²SCAN", "program": "The DFT code and BoltzTraP2 26.3.1", "known_error": "In our tests on 28 metals, its plasma frequencies missed the measured ones by 13% in the median and were mostly too high, most of all in the magnets Fe and FeSn, at 1.7 and 2.6 times the measured."}, "notes": ["BoltzTraP2 interpolated the bands from 1071 irreducible k-points. The sums over the Fermi surface are at 300 K, without spin–orbit coupling. The plasma frequency is Drude's, unscreened. All electrons are taken to have one mean free path λ, which isn't calculated. Correlations that make electrons heavier are left out."], "values": {"plasma_frequency_eV": 3.73, "rms_fermi_velocity_1e5_m_per_s": 6.18, "resistivity_times_mean_free_path_1e-16_ohm_m2": 23.3, "lowest_plasma_frequency_eV": 3.06, "highest_plasma_frequency_eV": 4.19, "resistivity_times_mean_free_path_along_best_axis_1e-16_ohm_m2": 19.0, "resistivity_times_mean_free_path_along_worst_axis_1e-16_ohm_m2": 34.4}, "structure": {"cell": {"a": 5.419, "b": 5.808, "c": 6.865}, "sites": [["Pd", "2a", 0, 0, 0], ["Pt", "2b", 0.5, 0, 0.2071], ["Ge", "4c", 0.1963, 0.1763, 0.702], ["Ge", "4c", 0.3045, 0.6776, 1.0044]], "relaxed_in": "r²SCAN", "starting_structure": "a calculated one from the Alexandria database"}, "ground_state": {"method": "r²SCAN", "program": "dft", "energy_above_hull_meV_per_atom": 84, "magnetic_order": "none"}, "notes_on_the_results": {"notes": ["The plasma frequency is 4.19 eV along a, 3.85 along b and 3.06 along c, with a root mean square of 3.73. On their own k-mesh, these sums have 0.25 states per eV and atom at the Fermi level.", "The resistivity times λ is 19.0 × 10⁻¹⁶ Ω m² along a, 21.3 along b and 34.4 along c, with a harmonic mean of 23.3."]}, "run_times": {"this_property": ["r²SCAN single point with band energies, 7 runs (12 atoms, 200 k-points): from 19 s (bands at 75 k-points) to 1.7 min (bands at 320 k-points) on 16 vCPUs (Intel Xeon), summing to 7.0 min.", "BoltzTraP2, band interpolation and Boltzmann transport, 4 runs (12 atoms, 6 bands): from 5 s (75 irreducible k-points) to 12 s (1,071 irreducible k-points) on 4 vCPUs (AMD EPYC), summing to 29 s.", "Together these used 1.9 vCPU-hours."]}}